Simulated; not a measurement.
{"formula": "Hf3ZnAl3", "space_group": "C2/m", "property": "relaxed structure and formation energy", "method": {"name": "r²SCAN", "program": "dft", "known_error": "On alloys and other crystals with few anions or none in our tests, it missed measured formation enthalpies by 0.05 eV per atom and volumes by 1.5% on average. Its competing phases and elements may have used any of our builds. Put on one zero, their energies agreed within 0.13 meV per atom in nine of ten, but about one magnetic run in fifty ended in another state."}, "notes": ["A learned potential took the relaxation's first steps, and DFT finished it. No distortion of lower symmetry was looked for, except any that an order of spins or orbitals brings, so the crystal may be unstable against one.", "The values with spin–orbit coupling rest on a further run, with no atom moved. All the others leave it out.", "The hull is built from a list of measured and predicted phases of these elements, in the same method. Most of those were relaxed by a learned potential and then loosely by DFT, which in a few left the potential's cell as it was.", "In our tests the cohesive energies of 22 transition metals missed by 0.4 eV per atom on average, and a compound carries its elements' errors in proportion.", "The states at the Fermi level are averaged over about 0.1 eV.", "A label such as Hf1 counts that element's sites, in the structure's order.", "The formation energy is relative to hcp Hf, hcp Zn and fcc Al.", "Our list of phases has no other structure of this formula, so none was compared."], "structure": {"cell": {"a": 10.794, "b": 3.32, "c": 14.798, "beta": 107.41}, "sites": [["Hf", "4i", 0.0108, 0, 0.1313], ["Hf", "4i", 0.1333, 0, 0.4266], ["Hf", "4i", 0.2543, 0, 0.7293], ["Zn", "4i", 0.2922, 0, 0.1312], ["Al", "4i", 0.3621, 0, 0.9741], ["Al", "4i", 0.3981, 0, 0.4243], ["Al", "4i", 0.4818, 0, 0.2785]], "relaxed_in": "r²SCAN", "before_relaxation": {"source": "a calculated one from the Alexandria database", "space_group": "C2/m", "cell": {"a": 10.921, "b": 3.281, "c": 15.031, "beta": 107.24}, "sites": [["Hf", "4i", 0.0136, 0, 0.1331], ["Hf", "4i", 0.1347, 0, 0.4265], ["Hf", "4i", 0.2553, 0, 0.7272], ["Zn", "4i", 0.2918, 0, 0.1324], ["Al", "4i", 0.3645, 0, 0.9764], ["Al", "4i", 0.3986, 0, 0.4249], ["Al", "4i", 0.4814, 0, 0.2794]]}}, "values": {"formation_energy_eV_per_atom": -0.389, "energy_above_hull_meV_per_atom": 73, "cohesive_energy_eV_per_atom": 4.87, "band_gap_eV": 0.0, "states_at_fermi_level_per_eV_per_atom": 0.46, "unenhanced_sommerfeld_coefficient_mJ_per_K2_per_mol_of_atoms": 1.08, "density_g_per_cm3": 8.95, "volume_Å3_per_atom": 18.07, "magnetic_order": "none", "formation_energy_with_spin_orbit_eV_per_atom": -0.391, "band_gap_with_spin_orbit_eV": 0.0, "states_at_fermi_level_with_spin_orbit_per_eV_per_atom": 0.46, "dimensions_of_bonding": 3, "is_polar": false, "nearest_neighbours_Å": {"Zn–Al": 2.5, "Al–Al": 2.58, "Hf–Zn": 2.81, "Hf–Al": 2.83}, "neighbours": {"Hf1": "6 Al (2 at 2.83, 2 at 2.89 and 2 at 2.92 Å), 3 Zn (2 at 2.88 and 1 at 3.04 Å) and 4 Hf (2 at 3.21 and 2 at 3.32 Å)", "Hf2": "7 Al at 2.84 to 3.02 Å and 6 Hf (2 at 3.25, 2 at 3.32 and 2 at 3.35 Å)", "Hf3": "2 Zn at 2.81 Å, 5 Al (1 at 2.89, 2 at 2.90 and 2 at 3.01 Å) and 6 Hf (2 at 3.21, 2 at 3.32 and 2 at 3.35 Å)", "Zn": "4 Al (1 at 2.50, 2 at 2.53 and 1 at 2.65 Å) and 5 Hf (2 at 2.81, 2 at 2.88 and 1 at 3.04 Å)", "Al1": "3 Zn (2 at 2.53 and 1 at 2.65 Å), 3 Al (1 at 2.84 and 2 at 3.21 Å) and 4 Hf (2 at 2.89 and 2 at 2.92 Å)", "Al2": "4 Al (1 at 2.58, 1 at 2.63 and 2 at 3.32 Å) and 7 Hf at 2.86 to 3.02 Å", "Al3": "1 Zn at 2.50 Å, 1 Al at 2.58 Å and 7 Hf at 2.83 to 3.01 Å"}, "shortest_distances_of_other_pairs_Å": {"Zn–Zn": 3.32}, "lowest_mixture_of_other_formulas": [{"formula": "Hf4Al3", "space_group": "P6/mmm", "share_of_atoms": 0.4, "formation_energy_eV_per_atom": -0.446, "structure_is_from": "the Materials Project"}, {"formula": "Hf2ZnAl3", "space_group": "R-3m", "share_of_atoms": 0.343, "formation_energy_eV_per_atom": -0.5, "structure_is_from": "the Materials Project"}, {"formula": "HfZnAl", "space_group": "Imma", "share_of_atoms": 0.257, "formation_energy_eV_per_atom": -0.435, "structure_is_from": "the Materials Project"}], "energy_above_that_mixture_meV_per_atom": 73}, "notes_on_the_results": {"notes": ["No lower state came from starting with parallel spins."]}, "run_times": {"relaxation_and_ground_state": ["The learned potential PET-MAD, first guess at the structure, which DFT may not use (14 atoms): 13 s on 4 vCPUs (Intel Xeon).", "r²SCAN single point, 2 runs (14 atoms): 31 s (144 k-points, light settings) and 45 s (40 k-points, spin-polarised) on 4 vCPUs (Intel Xeon).", "r²SCAN single point, 3 runs (14 atoms): from 8 s to 21 s (both of those: 144 k-points, spin-polarised, light settings) on 16 vCPUs, summing to 40 s.", "r²SCAN relaxation (14 atoms, 150 k-points, 6 steps): 14 s on 16 vCPUs (AMD EPYC).", "r²SCAN single point with band energies (14 atoms, 216 k-points, bands at 264 k-points): 43 s on 16 vCPUs (Intel Xeon).", "r²SCAN single point with density of states (14 atoms, 90 k-points, 720-point k-mesh for the density of states): 12 s on 16 vCPUs (AMD EPYC).", "r²SCAN+SOC single point with density of states (14 atoms, 90 k-points, 720-point k-mesh for the density of states): 78 s on 16 vCPUs (Intel Xeon).", "Together these used 56 vCPU-minutes."]}}